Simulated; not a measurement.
{"formula": "NaAmO2", "space_group": "I4_1/amd", "property": "electric field gradients and quadrupole couplings", "method": {"name": "r²SCAN", "program": "dft", "known_error": "In our tests on 74 crystals, none a known magnet or with a U, 83 quadrupole couplings lay typically 10% from the measured ones, but small ones can be far off, and in four salts with nearly degenerate d orbitals Fe's Mössbauer splittings were mostly 1.6 to 3 times too large."}, "notes": ["The gradients are for atoms at rest. Vzz is the tensor's principal value of largest size. A coupling is the size of eQVzz/h, for the isotope's tabulated quadrupole moment Q (Stone, IAEA, INDC(NDS)-0833, 2021).", "Spin–orbit coupling is left out, which can move the gradients at and beside Am. In our tests it moved some heavy elements' by next to nothing, and Bi's in Bi₂Se₃ by over half.", "The gradients are those of the magnetic state, whose order, uneven filling of the orbitals or slight distortion can give a site a gradient or an asymmetry that the structure's symmetry forbids. Where it makes a site's atoms differ, the largest is given. An NQR line leaves out the hyperfine field of that order, which would split it.", "The remaining notes are on the crystal's structure and ground state.", "Nearly all the compounds of Am from which the hull is built are copies of like elements' compounds, so a missing competing phase is likelier than usual.", "A partly filled 5f shell has several states in r²SCAN, and a calculation can end in one that is up to 0.1 eV per atom above the lowest, with another gap and another ranking of the magnetic orders. In our tests against measurement, r²SCAN bound trivalent americium too weakly, by about 0.8 eV for each Am atom, and tetravalent by 0.4. So it can make americium divalent where it really isn't.", "The ground state's moments on americium are the spins alone, without the orbital moments that spin–orbit coupling brings. In trivalent americium, the usual kind, the orbital moment cancels the spin, so americium may really have no moment.", "r²SCAN can give a metal moments that are too large, or that the real one lacks, and can choose the wrong order."], "caution": "Some of these results are doubtful; see the notes after them.", "values": {"sites": {"Na": {"Vzz_1e21_V_per_m2": 2.05, "asymmetry": 0.0, "Vzz_axis": "along c", "isotope": "23Na", "quadrupole_coupling_size_MHz": 5.15, "highest_NQR_line_MHz": 2.57}, "Am": {"Vzz_1e21_V_per_m2": null}, "O": {"Vzz_1e21_V_per_m2": 0.53, "asymmetry": 0.46, "isotope": "17O", "quadrupole_coupling_size_MHz": 0.331, "highest_NQR_line_MHz": 0.096}}}, "structure": {"origin_choice": 2, "cell": {"a": 4.725, "c": 10.575}, "sites": [["Na", "4a", 0, 0.75, 0.125], ["Am", "4b", 0, 0.25, 0.375], ["O", "8e", 0, 0.25, 0.1533]], "relaxed_in": "r²SCAN", "starting_structure": "a guess, made by putting other elements into another crystal's structure, with its cell estimated from like compounds, by learned potentials and a fit to DFT's volumes"}, "ground_state": {"method": "r²SCAN", "program": "dft", "energy_above_hull_meV_per_atom": 0, "magnetic_order": "ferromagnetic"}, "notes_on_the_results": {"notes": ["In 10²¹ V/m², Vzz comes out as −6.05 (asymmetry 0.00) at Am. That isn't given as a value, since the f shell may be partly filled, and this calculation can't be relied on for which of its orbitals are filled.", "At O, a coarser mesh of k-points may change the gradient by up to a quarter, or by 0.04 × 10²¹ V/m² where it is small.", "The remaining notes are on the crystal's structure and ground state.", "r²SCAN puts the filled 5f levels of americium too high and the empty ones too low, which can close a gap, and then makes its magnetic order unreliable. Such salts are usually insulators, so the real crystal may well have a gap.", "Spin–orbit coupling takes the ground state's density of states at the Fermi level from 0.39 to 0.58 per eV per atom. So large a change may come from a sharp peak, and is then unreliable."]}, "run_times": {"this_property": ["r²SCAN single point with electric field gradients, 2 runs (8 atoms, spin-polarised): 42 s (1,600 k-points) and 65 s (3,456 k-points) on 16 vCPUs (Intel Xeon)."]}}